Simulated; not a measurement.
{"formula": "K2FeF5", "space_group": "Pnma", "property": "dielectric response", "method": {"name": "r²SCAN+U (U = 2.5 eV on Fe) finite displacements for the vibrations and the Born charges, by forces and Berry phases, and HSE06 perturbation theory for the electronic permittivity, at 0 K, in its magnetic order", "program": "dft", "known_error": "In our tests of this method on magnetic insulators in which HSE06 gave a value, most of them with a U, the electronic permittivity was typically 5% from the measured one (12 crystals, whose mean errors reached 10%), and the static one typically 7% (15, many measured at room temperature, whose mean errors reached 21%)."}, "notes": ["Perturbation theory here doesn't take r²SCAN with spin, so the electronic permittivity is HSE06's, on the same structure.", "The indices and the reflectance, at normal incidence, hold well below the gap and above the vibrations, and the polarisability is by Clausius and Mossotti's relation. A single permittivity is a mean over directions, and the single index and the reflectance follow from the mean electronic permittivity. The principal indices are listed lowest first, and the birefringence is their spread.", "Tensors have x along a and y in the plane of a and b, and a Born tensor is that of the atom at its site's listed position, with a row for each direction of the field. An element's sites are numbered in the structure's order.", "The listed frequencies are harmonic, at Γ and transverse, with each degenerate set given once. Stability away from Γ wasn't calculated.", "The remaining notes are on the crystal's structure and ground state.", "In our tests on five chlorides and bromides, the gap in r²SCAN with a U was up to 1.5 eV too narrow. We have tested no fluoride, whose gap may be several eV too narrow.", "r²SCAN+U can choose the wrong magnetic order, or give one to a crystal that really has none."], "values": {"static_permittivity": 7.74, "electronic_permittivity": 2.15, "ionic_permittivity": 5.59, "refractive_index": 1.47, "principal_refractive_indices": [1.462, 1.462, 1.475], "birefringence": 0.013, "reflectance_below_the_gap": 0.036, "electronic_polarisability_Å3_per_formula_unit": 7.9, "static_permittivity_tensor": [[8.65, 0, 0], [0, 8.38, 0], [0, 0, 6.18]], "electronic_permittivity_tensor": [[2.14, 0, 0], [0, 2.17, 0], [0, 0, 2.14]], "born_charges_e": [{"site": "K1", "mean": 1.22, "tensor": [[1.11, 0, -0.03], [0, 1.22, 0], [0.01, 0, 1.33]]}, {"site": "K2", "mean": 1.18, "tensor": [[1.25, 0, -0.1], [0, 1.15, 0], [-0.09, 0, 1.16]]}, {"site": "Fe", "mean": 3.19, "tensor": [[3.15, 0, -0.01], [0, 3.36, 0], [-0.04, 0, 3.05]]}, {"site": "F1", "mean": -1.2, "tensor": [[-1.22, 0.58, -0.29], [0.65, -1.49, 0.36], [-0.31, 0.32, -0.88]]}, {"site": "F2", "mean": -1.12, "tensor": [[-1.01, 0, -0.38], [0, -0.88, 0], [-0.25, 0, -1.48]]}, {"site": "F3", "mean": -1.07, "tensor": [[-0.98, 0, -0.28], [0, -0.85, 0], [-0.33, 0, -1.4]]}, {"site": "F4", "mean": -1.1, "tensor": [[-1.14, -0.35, 0.18], [-0.33, -1.26, 0.19], [0.18, 0.2, -0.9]]}], "infrared_active_frequencies_cm-1": [51, 61, 63, 75, 83, 88, 102, 105, 117, 124, 130, 132, 132, 143, 157, 157, 160, 178, 183, 186, 226, 241, 243, 255, 260, 267, 273, 278, 296, 300, 384, 384, 387, 482, 484, 494, 518, 545, 554, 569], "permittivity_that_each_adds": [0.08, 0.38, 0.0, 0.05, 0.32, 0.01, 0.0, 0.24, 0.3, 1.29, 0.3, 0.04, 0.28, 0.25, 0.09, 0.04, 0.22, 0.06, 0.0, 0.08, 0.42, 0.09, 0.01, 0.16, 0.19, 0.0, 0.01, 0.01, 0.02, 0.0, 0.03, 0.01, 0.0, 0.21, 0.17, 0.17, 0.03, 0.0, 0.01, 0.0], "other_optical_frequencies_cm-1": [37, 46, 61, 68, 91, 93, 95, 99, 100, 100, 103, 107, 107, 110, 120, 127, 129, 130, 131, 145, 147, 150, 155, 157, 159, 168, 176, 177, 178, 204, 205, 215, 218, 219, 224, 229, 260, 262, 268, 269, 279, 291, 297, 384, 428, 439, 482, 487, 488, 510, 531, 553, 559], "highest_polar_longitudinal_frequency_cm-1": 582}, "structure": {"cell": {"a": 7.326, "b": 5.662, "c": 11.519}, "sites": [["K", "4c", 0.0171, 0.25, 0.223], ["K", "4c", 0.3417, 0.25, 0.9152], ["Fe", "4c", 0.3279, 0.25, 0.5632], ["F", "4a", 0, 0, 0], ["F", "4c", 0.2197, 0.25, 0.4098], ["F", "4c", 0.4761, 0.25, 0.6981], ["F", "8d", 0.1743, 0.0031, 0.6151]], "relaxed_in": "r²SCAN+U (U = 2.5 eV on Fe)", "starting_structure": "a measured one from the Crystallography Open Database"}, "ground_state": {"method": "r²SCAN+U", "program": "dft", "energy_above_hull_meV_per_atom": 0, "magnetic_order": "antiferromagnetic"}, "notes_on_the_results": {"notes": ["Of the 5.59 that the ions add to the mean permittivity, 1.29 comes from the vibration at 124 cm⁻¹ (kinetic energy 66% K and 29% F). The lowest vibration that adds 0.1 or more is at 61 cm⁻¹ (63% F and 35% K), and adds 0.38. The polar vibrations' mean frequency, weighted by what each adds and taken over inverse squares, is 122 cm⁻¹. That leaves out those under 61 cm⁻¹, which together add only 0.08.", "The lowest optical vibration's kinetic energy is 89% F, and the highest one's 72% F and 28% Fe.", "The structure's symmetry forbids piezoelectricity.", "For comparison, the crystal was relaxed again and calculated wholly in PBEsol, with a U of 3.5 eV on Fe. Its volume there is 0.9% larger. Its gap on the k-mesh is then 3.11 eV. That gives a mean electronic permittivity of 2.37 and a static one of 10.1, with the lowest vibration at 5 cm⁻¹. That relaxation, and any run in PBEsol with phonons or Berry phases, count in this record's times, but not in its values."]}, "run_times": {"this_property": ["r²SCAN+U finite-difference Γ-point phonons with their ground state (32 atoms, 24 k-points, spin-polarised): 19 min on 16 vCPUs (Intel Xeon).", "r²SCAN+U single point with Berry-phase polarisation, 30 runs (32 atoms, 32 k-points, spin-polarised): 26 to 48 s each on 16 vCPUs, summing to 17 min.", "HSE06 single point (32 atoms, 8 k-points, spin-polarised): 92 s on 16 vCPUs (Intel Xeon).", "HSE06 DFPT permittivity and Born charges with their ground state (32 atoms, 8 k-points, further k-points of its own for the field's response, spin-polarised): 8.1 min on 32 vCPUs (Intel Xeon).", "PBEsol+U single point (32 atoms, 24 k-points, spin-polarised): 42 s on 4 vCPUs (AMD EPYC).", "PBEsol+U single point (32 atoms, 80 k-points, spin-polarised): 41 s on 16 vCPUs (AMD EPYC).", "PBEsol+U relaxation (32 atoms, 24 k-points, spin-polarised, 5 steps): 19 s on 16 vCPUs (AMD EPYC).", "PBEsol+U single point with band energies, 2 runs (32 atoms, 80 k-points, spin-polarised): 64 s (bands at 59 k-points) and 73 s (bands at 60 k-points) on 16 vCPUs (AMD EPYC).", "PBEsol+U DFPT Γ-point phonons, permittivity and Born charges with their ground state (32 atoms, 24 k-points, further k-points of its own for the field's response, spin-polarised): 6.6 min on 16 vCPUs (Intel Xeon).", "Together these used 17 vCPU-hours."]}}